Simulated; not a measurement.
{"formula": "LaAg5Al2", "space_group": "Immm", "property": "optical response and colour of a metal", "method": {"name": "r²SCAN", "program": "dft", "known_error": "In our tests on 21 metals, its reflectance near 633 nm missed the measured one by 4 percentage points in the median, but by 19 to 28 in copper, TiN and AuAl₂, and in an earlier test by 38 in VN."}, "notes": ["The spectrum is that of independent particles, without local fields or spin–orbit coupling. The free electrons' damping isn't calculated, but taken as 0.1 eV. The transitions between bands are smeared by 0.1 eV, and their lifetimes, which would smooth peaks and dips, are left out.", "A reflectance is a flat surface's at normal incidence, and the colour is that of its mirror reflection in daylight. They and ε are means over polarisations. The film is free-standing and has that mean ε, and the sunlight is AM1.5G. The sphere is far smaller than the wavelength, and a value for a range is a mean over photon energy.", "r²SCAN puts the filled d bands of Ag too high, so any transitions from them begin too low, in a true metal by some tenths of an eV. r²SCAN misplaces the f levels of La, so the transitions from or to them are unreliable.", "The lowest plasmon is taken as the first energy at which ε₁ rises through zero with an ε₂ under 2, or under 5 if that zero is sharp. The strongest peak of energy loss can lie far higher. Over 8 eV ε₁ often grazes zero, so the plasmon can be many eV wide, and another zero could have counted. Its energy hasn't been tested against measurement."], "structure": {"cell": {"a": 4.179, "b": 7.526, "c": 10.259}, "sites": [["La", "2a", 0, 0, 0], ["Ag", "2d", 0.5, 0, 0.5], ["Ag", "8l", 0, 0.1882, 0.3546], ["Al", "4j", 0.5, 0, 0.248]], "relaxed_in": "r²SCAN", "starting_structure": "a calculated one from the Alexandria database"}, "values": {"unscreened_plasma_energy_of_free_electrons_eV": 5.06, "least_unscreened_plasma_energy_over_polarisations_eV": 4.53, "polarisation_of_plasmon_and_onset": "along a", "lowest_plasmon_eV": 9.12, "interband_onset_eV": null, "reflectance_percent": {"450 nm": 57, "550 nm": 65, "633 nm": 72, "650 nm": 73}, "permittivity_at_633_nm": {"ε1": -13, "ε2": 11}, "interband_ε2": {"0.5 eV": 91, "0.75 eV": 63, "1 eV": 38, "1.25 eV": 29, "1.5 eV": 21, "2 eV": 10, "3 eV": 5.4, "5 eV": 5.9}, "plasmonic_quality_−ε1/ε2_at_633_nm": 1.2, "colour_CIELAB": {"L*": 85, "a*": 0, "b*": 9, "C*": 9}, "sunlight_absorbed_by_an_opaque_piece_percent": 29, "daylight_through_a_10_nm_film_percent": 37, "width_of_hyperbolic_range_eV": 0.0, "absorption_of_a_small_sphere_in_water_um2_per_um3": {"400 to 700 nm": 31, "700 to 1350 nm": 3.6}, "mean_interband_ε2_from_800_to_2500_nm": 45}, "ground_state": {"method": "r²SCAN", "program": "dft", "energy_above_hull_meV_per_atom": 91, "magnetic_order": "none"}, "notes_on_the_results": {"notes": ["The free electrons' plasma energy is 5.06 eV (5.8 along a, 4.8 along b and 4.5 along c). The plasmon is given for light polarised along a, where the crystal conducts best. With the transitions between bands, the lowest plasmon lies at 9.12 eV, where that polarisation's ε₁ rises through zero and ε₂, with the free electrons' part, is 1.7.", "Up to 8 eV, the mean ε₂ of the transitions between bands has a local peak of 7.8 at 4.2 eV. For light polarised along a, the ε₂ of the transitions between bands is already over 1 at 0.3 eV, the lowest energy that is looked at, so no onset is given. A clear window, in which it stays under 1 just above the plasmon, is looked for only where the plasmon lies under 5 eV.", "At 633 nm, depending on the polarisation, it reflects 76% along a, 69% along b and 72% along c, a contrast of 7 points.", "Between 0.5 and 5 eV, a small sphere of it in water absorbs with its most prominent peak at 3.36 eV, where its cross-section for each volume is 56 μm² per μm³ and ε is −3.2 + 4.9i for the polarisation that absorbs most. By 5 eV that cross-section has risen further, to 85. The sphere's plasmon needs ε₁ near −3.5 and a small ε₂.", "From 3.34 eV to 4.68 eV, ε₁ is negative for one polarisation and positive for another. But to count as hyperbolic it has to be larger in size than ε₂ in both, and no such range is 0.05 eV wide. Within that stretch it comes nearest at 3.58 eV, where ε is −1.6 + 4.7i along a, 0.93 + 5.3i along b and 2.3 + 6.8i along c."]}, "run_times": {"this_property": ["r²SCAN single point with independent-particle optics (8 atoms, 432 k-points, 216-point k-mesh for the optics, 117 bands, k·p interpolation between the k-points): 83 s on 4 vCPUs (AMD EPYC)."]}}